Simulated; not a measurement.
{"material": "amorphous Si₃₂Te₆₃Se₅", "nominal_atomic_percent": {"Se": 5.0, "Si": 32.0, "Te": 63.0}, "how_its_cells_were_made": "A learned potential (a NEP) cooled 6 melts of about 100 atoms (starting temperature 1200 K) at 0.7 K/ps, under 0.3 GPa, and another, PET-MAD, annealed them. VASP, in r²SCAN+rVV10 without spin, then relaxed each glass's atoms and volume at 0 K. The melts were cooled under a load, which was chosen to bring six trial glasses near their measured densities. So fast a quench leaves more disorder than a real glass has, and the composition may really crystallise or unmix.", "cells": 6, "density": {"method": "The volume that VASP's r²SCAN+rVV10 gave after the learned potential's quench.", "known_error": "It was about 4% under the measured density in 32 chalcogenide glasses and films.", "g_per_cm3": 4.33}, "thermal_conductivity": {"method": "Calculated by the harmonic theory of Allen and Feldman, in r²SCAN+rVV10 without spin, by our plane-wave PAW DFT code. That relaxed each cell's atoms again at its volume, to 0.003 eV/Å, and found its force constants by perturbation theory, at 300 eV and Γ. They were interpolated to 4×4×4 wavevectors, with the long-ranged forces of the Born charges. A mode's diffusivity sums its couplings to the others by the heat flux, and we gave that sum's delta function a Gaussian's standard deviation of 0.34 to 0.35 meV, which is four spacings of the lower half of the modes. The modes have Bose–Einstein statistics, and the structure is frozen at every temperature. Anharmonicity, the long free paths of sound waves, any electrons' heat and a film's interfaces are left out.", "known_error": "It usually reads low, and it failed its check on changes. For about 35 chalcogenide glasses and films at room temperature, it gave a median of about 0.75 of the measured value, and 0.6 to 1.15 for eight in ten. Most bulk selenides read about 0.7, as did Ge₂Sb₂Te₅, the best-measured film, while one laboratory's films and two Te-rich glasses mostly read high. It followed the changes among bulk Ge–Ga–Se glasses, but among like tellurides it did worse than assuming none. Other temperatures are unchecked, and many such glasses soften or crystallise below 600 K.", "numerical_tests": "In tests on about ten chalcogenide cells, another k-point moved the value at 300 K by up to 4%, and the recommended 500 eV by about 1% at most. Leaving out the Born charges' forces lowered it by 2 to 6%. VASP's force constants, with our own sum, gave 7% more in one cell. Twice the atoms moved GeSe₂'s by −1 ± 3%.", "at_300_k_w_per_m_k": 0.121, "its_standard_error_over_the_cells": 0.003, "by_cell_at_300_k_w_per_m_k": {"1": 0.127, "2": 0.125, "3": 0.104, "4": 0.123, "5": 0.125, "6": 0.119}, "thermal_diffusivity_at_300_k_mm2_per_s": 0.113, "by_temperature_w_per_m_k": {"100 K": 0.106, "150 K": 0.113, "200 K": 0.117, "250 K": 0.119, "300 K": 0.121, "400 K": 0.122, "500 K": 0.123, "600 K": 0.123}}, "minimum_thermal_conductivity": {"method": "Cahill and Pohl's formula, for comparison, with the speeds of sound from Voigt's averages of VASP's r²SCAN+rVV10 elastic constants. For those a learned potential proposed how the ions follow a strain.", "known_error": "It reads high. For about 35 chalcogenides, the value at 300 K was a median 1.3 times the measured one, and 1.1 to 2.1 for eight in ten. Such cells' Young's moduli average about 14% under the measured ones, so the speeds are probably a little low.", "longitudinal_and_transverse_speeds_km_per_s": [2.2, 1.22], "at_300_k_w_per_m_k": 0.23, "at_high_temperature_w_per_m_k": 0.24}, "thermodynamics": {"method": "Our harmonic sums over the same r²SCAN+rVV10 modes of our DFT code, at constant volume.", "known_error": "They weren't checked against measurements. They leave out anharmonicity, expansion, the glass transition and the configurational entropy.", "heat_capacity_j_per_g_k": {"100 K": 0.175, "150 K": 0.207, "200 K": 0.227, "250 K": 0.239, "300 K": 0.246, "400 K": 0.255, "500 K": 0.259, "600 K": 0.262}, "vibrational_entropy_at_300_k_j_per_k_and_mole_of_atoms": 41.1, "zero_point_energy_mev_per_atom": 31.1}, "vibrations": {"method": "Our sums over the same harmonic r²SCAN+rVV10 modes and Allen–Feldman diffusivities of our DFT code, with the cells pooled. A participation ratio is 1 where all atoms share a mode's energy equally.", "known_error": "They weren't checked against measurements. In four cells of various glasses, VASP's wavenumbers agreed within about 5 cm⁻¹ (root mean square). So small a cell describes the lowest band poorly, and overstates a localised mode's participation ratio.", "columns": ["per cent of the modes", "their mean diffusivity in mm²/s", "per cent of the conductivity at 300 K", "their mean participation ratio at Γ", "per cent of the infrared intensity at Γ, by the Born charges of every cell"], "by_wavenumber_per_cm": {"0 to 50": [19.6, 0.266, 49.9, 0.33, 1.4], "50 to 100": [28.7, 0.129, 35.3, 0.36, 3.5], "100 to 150": [13.3, 0.039, 4.9, 0.19, 3.9], "150 to 200": [6.4, 0.006, 0.3, 0.06, 2.1], "200 to 250": [2.4, 0.005, 0.1, 0.06, 4.5], "250 to 300": [1.9, 0.014, 0.2, 0.04, 8.4], "300 to 350": [10.9, 0.054, 4.6, 0.11, 50.5], "350 to 400": [11.4, 0.051, 4.4, 0.12, 21.1], "400 to 450": [3.2, 0.007, 0.2, 0.04, 3.7], "450 to 500": [2.1, 0.002, 0.0, 0.03, 1.0], "500 to 550": [0.1, 0.0, 0.0, 0.03, 0.0]}}, "dielectric_response": {"method": "Perturbation theory in r²SCAN+rVV10 by our DFT code, on one shifted k-point, with the ions' part from the harmonic modes at Γ. One soft mode can dominate that part in a cell, so these are medians over every cell.", "known_error": "These weren't checked against measurements, and defect levels in a quenched cell's gap can inflate them. In 99 chalcogenide cells the electronic constant was a median 6% above that of a method in VASP, and the static one 9%. In cells 3, 4 and 6, the program warned that the k-points may be too few for this response.", "electronic_dielectric_constant": 8.28, "static_dielectric_constant": 11.0, "mean_born_charges_e": {"Se": -1.52, "Si": 1.81, "Te": -0.81}}, "run_times": ["r²SCAN+rVV10 relaxation, perturbation theory with a field and Allen–Feldman sums in our DFT code, 6 runs (100 atoms): 2,076 to 2,776 s each on 16 vCPUs (AMD EPYC)."]}